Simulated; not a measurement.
{"formula": "Ca3Y3ScSe8", "space_group": "R-3m", "property": "Bader charges", "method": {"name": "r²SCAN+rVV10, with Bader's analysis of the density", "program": "our DFT code", "known_error": "In our tests on over 100 crystals, our DFT code's and VASP's mean charges of an element differed by 0.01 e in the median, and by about 0.3 e at most, in perchlorates, where our DFT code's match a calculation with all the electrons."}, "notes": ["Sites are numbered by element in the order of the structure's list, and are given only where an element's atoms differ by 0.05 e or more.", "A Bader charge is not an oxidation state: in a salt it's usually smaller, and in an alloy it also counts how the atoms share the space.", "Our own script averages the atoms' charges, and gives any maximum of the density on a bond between two like atoms of a non-metal or metalloid to those atoms.", "Electrons between the atoms, as in an electride, count as an atom's unless the density has a maximum there."], "structure": {"cell": {"a": 8.091, "c": 20.277}, "sites": [["Ca", "9d", 0.5, 0, 0.5], ["Y", "9e", 0.5, 0, 0], ["Sc", "3a", 0, 0, 0], ["Se", "6c", 0, 0, 0.2512], ["Se", "18h", 0.1619, 0.8381, 0.0788]], "relaxed_in": "r²SCAN+rVV10", "starting_structure": "a calculated one from the Alexandria database"}, "values": {"mean_charges_e": {"Ca": 1.45, "Y": 1.85, "Sc": 1.76, "Se": -1.46}, "charges_of_unlike_sites_e": {"Se1": -1.54, "Se2": -1.43}, "mean_basin_volumes_Å3": {"Ca": 13.6, "Y": 15.6, "Sc": 11.3, "Se": 35.4}}, "ground_state": {"method": "r²SCAN+rVV10", "program": "our DFT code", "energy_above_hull_meV_per_atom": 21, "magnetic_order": "none"}, "notes_on_the_results": {"notes": ["The remaining notes are on the crystal's structure and ground state.", "The ground state's Fermi level lies about 0.9 eV above a gap of about 1.6 eV, with 2 electrons between them for every 15 atoms."]}, "run_times": {"this_property": ["Our DFT code, r²SCAN+rVV10 single point with Bader charges (15 atoms, 6×6×6 k-mesh): 23 s on 16 vCPUs (AMD EPYC)."]}}